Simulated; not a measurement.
{"formula": "C6H12FeN8O8", "space_group": "P-1", "property": "band gap under pressure", "method": {"name": "r²SCAN+rVV10, from cells of slightly less and more volume with the shape and atoms relaxed, at 0 K", "program": "dft", "known_error": "In our tests of r²SCAN on nine mostly stiff crystals without moments, the gap's dE/d ln V was on average 1.0 eV from the measured one and its dE/dP 7 meV per GPa, though a soft crystal's error per GPa can be many times that."}, "notes": ["Its molecules, chains or layers are only weakly bound to one another, so the modulus, and any slope per GPa, is rough.", "The remaining notes are on the crystal's structure and ground state.", "The gap in r²SCAN+rVV10 is typically 20 to 30% too narrow, by our tests."], "caution": "Some of these results are doubtful; see the notes after them.", "structure": {"cell": {"a": 6.52, "b": 6.706, "c": 8.409, "alpha": 109.97, "beta": 89.68, "gamma": 107.39}, "sites": [["Fe", "1a", 0, 0, 0], ["C", "2i", 0.1384, 0.6901, 0.1041], ["C", "2i", 0.1464, 0.4863, 0.1027], ["C", "2i", 0.1182, 0.2045, 0.3826], ["O", "2i", 0.3194, 0.6101, 0.5243], ["O", "2i", 0.3126, 0.0683, 0.9848], ["O", "2i", 0.3615, 0.5623, 0.7654], ["O", "2i", 0.4199, 0.068, 0.6873], ["N", "2i", 0.0072, 0.2929, -0.0015], ["N", "2i", 0.0575, 0.1221, 0.2381], ["N", "2i", 0.1782, 0.2709, 0.5456], ["N", "2i", 0.2906, 0.4911, 0.6139], ["H", "2i", 0.2532, 0.8417, 0.189], ["H", "2i", 0.266, 0.4804, 0.188], ["H", "2i", 0.3584, 0.0798, 0.8732], ["H", "2i", 0.3258, 0.1246, 0.6366], ["H", "2i", 0.3837, 0.9087, 0.6206], ["H", "2i", 0.4157, 0.1856, 0.0767]], "relaxed_in": "r²SCAN+rVV10", "starting_structure": "a measured one from the Crystallography Open Database"}, "values": {"gap_slope_with_pressure_meV_per_GPa": -52.8, "gap_slope_with_log_volume_eV": 0.9, "least_direct_gap_slope_with_log_volume_eV": 0.78, "hydrostatic_bulk_modulus_GPa": 17.1}, "ground_state": {"method": "r²SCAN+rVV10", "program": "dft", "energy_above_hull_meV_per_atom": 387, "band_gap_eV": 1.51, "magnetic_order": "none"}, "notes_on_the_results": {"notes": ["With 2% less and more volume (steps of 0.02 in ln V), and the shape and atoms relaxed, the pressure changes by +0.38 and −0.31 GPa, which is a bulk modulus of 17.1 GPa. Each 1% of volume changes a by 0.54%, b by 0.09% and c by 0.19%, and the angles too.", "The r²SCAN+rVV10 gap changes by −19 meV when squeezed and by +17 meV when stretched, so dE/d ln V is 0.90 eV and dE/dP is −52.8 meV per GPa.", "The least direct gap changes by −16 meV when squeezed and by +15 meV when stretched, so its dE/d ln V is 0.78 eV and its dE/dP is −45.8 meV per GPa.", "A slope of under 1 eV in the volume is within the method's error, so even its sign is unsure.", "The remaining notes are on the crystal's structure and ground state.", "Its volume ends 12% smaller and its cell's b ends 7% shorter than in the measured structure from which it began. The calculation leaves out thermal and zero-point expansion.", "An atom of Fe has a shortest bond of 1.88 Å, against 2.08 in the starting structure. So it may have ended in a lower spin state than the real crystal's, and then the structure, moments and gap aren't the real one's."]}, "run_times": {"this_property": ["r²SCAN+rVV10 relaxation in a fixed cell, 11 runs (35 atoms, 120 k-points): from 18 s (1 step) to 75 s (9 steps) on 16 vCPUs (AMD EPYC), summing to 9.2 min.", "r²SCAN+rVV10 single point with band energies, 3 runs (35 atoms, 36 k-points): from 12 s to 15 s (both of those: bands at 74 k-points) on 16 vCPUs (AMD EPYC), summing to 41 s.", "Together these used 2.6 vCPU-hours."]}}